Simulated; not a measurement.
{"formula": "Ba2BiTaO6", "space_group": "C2/m", "property": "point defect", "of": {"defect": "Bi on Ba's site"}, "method": {"name": "DD-RSH-CAM supercell at one k-point, with the atoms held where r²SCAN left them after a search in PBEsol, and corrected for its size", "program": "VASP 6.6.1, with our DFT code for the band gap and the permittivities, and pydefect 0.10.1 for the correction", "known_error": "This sort of defect wasn't checked systematically, but donors' levels deeper than 0.1 eV were 0.4 eV from measured ones on average, and anion vacancies' 0.2 eV."}, "notes": ["Charges from +3 to −3 were calculated, in a supercell of 60 atoms whose images lie 10.5 Å apart. There, at one mean-value k-point, away from Γ, VASP relaxed 27 defect structures with PBEsol, and then, with r²SCAN, the best at each charge that the defect held. A relaxation stops, often at its first step in the second functional, once it is predicted to gain under 4 meV more in the first or 8 meV in the second, and that gain is counted. One that runs out of steps may have up to 50 meV left. The size correction (after Kumagai and Oba) uses a static permittivity of 86 to 122 by axis.", "Only the nearest neighbours are listed, so longer bonds may be left out.", "The remaining notes are on the crystal's structure and ground state.", "With spin–orbit coupling a gap in r²SCAN is usually too narrow, so it needn't be nearer the real one than the gap without."], "caution": "Some of these results are doubtful; see the notes after them.", "values": {"host_band_gap_eV": 4.22, "stable_charges": null, "transition_levels": [{"charges": "+3/+1", "above_valence_band_eV": null, "below_conduction_band_eV": null}, {"charges": "+1/-3", "above_valence_band_eV": null, "below_conduction_band_eV": null}]}, "structure": {"cell": {"a": 10.462, "b": 6.046, "c": 6.11, "beta": 125.29}, "sites": [["Ba", "4i", 0.2488, 0, 0.7442], ["Bi", "2a", 0, 0, 0], ["Ta", "2d", 0, 0.5, 0.5], ["O", "4i", 0.2712, 0, 0.2073], ["O", "8j", 0.0347, 0.2678, 0.3073]], "relaxed_in": "r²SCAN", "starting_structure": "a calculated one from the Materials Project"}, "ground_state": {"method": "r²SCAN", "program": "our DFT code", "energy_above_hull_meV_per_atom": 10, "magnetic_order": "none"}, "notes_on_the_results": {"notes": ["The perfect crystal gains by a distortion that a defect or a carrier set off in another calculation, so it is probably unstable at 0 K, and these numbers are for the undistorted form.", "VASP then ran DD-RSH-CAM on six of the defect's structures and on the perfect cell, with the atoms held. Those are the states that were stable in r²SCAN or might become so, and the hybrid hasn't tested any other charge. The valence-band top is the perfect cell's highest level, moved by r²SCAN's step from its k-point to the true top, and the gap of 4.2 eV is DD-RSH-CAM's by our DFT code. These values leave out spin–orbit coupling, which narrows the ground state's gap by 0.59 eV. DD-RSH-CAM's share of exact exchange falls from 100% at short range to 20% at long range, which is the inverse of the crystal's electronic permittivity, and is half way between at 0.4 Å. Where a band edge is made of d levels whose shell isn't full, DD-RSH-CAM's gap can be far too wide: by 1 to 3 eV in the monoxides from MnO to NiO (Liu et al., 2020, J. Phys.: Condens. Matter 32, 015502). In our tests it is 0.7 eV too wide in TiO₂, whose shell is empty, and in LiCoO₂, whose cobalt has no moment, it is 6.5 eV where HSE06 gives 4.2.", "As the Fermi level rises through the gap, the defect's charge seems to go from +3 to +1, then −3. (+3/+1) isn't settled: at a charge of +2, not every starting structure settled in the search for a distortion that traps its electron. Whatever that state's energy, the charges +3 and +1 cross 0.78 eV above the valence-band top and 3.45 eV below the conduction-band bottom. The charge of +1 may not be stable at all, since the state at a charge of +2 may lie lower. (+1/−3) isn't settled, and came out 2.46 eV above the valence-band top and 1.76 eV below the conduction-band bottom. It takes more than one electron at once (negative U), and there the charge 0 lies 0.46 eV higher, −1 lies 0.33 eV higher and −2 lies 0.40 eV higher.", "Counting from the valence-band top, the study from r²SCAN's energies, in HSE06's gap of 3.5 eV, has (+3/+1) unsettled at 0.44 eV; (+1/−3) at 2.08 eV. That puts (+1/−3) 1.45 eV below HSE06's conduction-band bottom.", "At a charge of +3, it has 6 O at 2.22 to 3.19 Å, where Ba had 9 O at 2.70 to 3.23 Å (of which 3 O are now 3.23 to 3.52 Å away), and lies 0.3 Å off the site. At a charge of +1, it has 6 O at 2.25 to 3.40 Å, where Ba had 9 O at 2.70 to 3.23 Å (of which 3 O are now 3.19 to 3.32 Å away), and lies 0.3 Å off the site. At a charge of −3, it has 1 O at 2.22 Å, where Ba had 9 O at 2.70 to 3.23 Å (of which 8 O are now 3.25 to 3.48 Å away).", "At a charge of 0, −2 and −3 at least one starting structure didn't settle, or rearranged the whole cell, and is left out. Not every starting structure settled in the search for a distortion that traps an electron at a charge of +3, so a lower state at a charge of +2 may have been missed.", "The remaining notes are on the crystal's structure and ground state.", "Without spin–orbit coupling, a wide gap in r²SCAN of an oxide of Bi is typically within about 10% of the measured edge of absorption."]}, "run_times": {"this_property": ["Our DFT code, r²SCAN DFPT permittivity and Born charges with their ground state (10 atoms, 105 k-points, further k-points of its own for the field's response): 17 s on 16 vCPUs (Intel Xeon).", "Our DFT code, RPA@r²SCAN dielectric matrix at one q-point with its ground state (10 atoms, 4 k-points, 658 empty bands, 150 eV screening cutoff): 10 s on 16 vCPUs (AMD EPYC).", "Our DFT code, DD-RSH-CAM single point (10 atoms, 4×4×4 k-mesh): 36 s on 16 vCPUs (AMD EPYC).", "Our DFT code, DD-RSH-CAM's screened stand-in single point with band energies (10 atoms, 4×4×4 k-mesh, bands at 1 k-point): 47 s on 16 vCPUs (AMD EPYC).", "Our DFT code, r²SCAN single point (10 atoms, 4×4×4 k-mesh): 7 s on 4 vCPUs (AMD EPYC).", "Our DFT code, HSE06 single point with band energies (10 atoms, 4×4×4 k-mesh, bands at 1 k-point): 62 s on 16 vCPUs (AMD EPYC).", "Our DFT code, r²SCAN single point with band energies (10 atoms, 5×5×5 k-mesh, bands at 4 k-points): 13 s on 4 vCPUs (AMD EPYC).", "Our DFT code, r²SCAN DFPT Γ-point phonons, permittivity and Born charges with their ground state (10 atoms, 105 k-points, further k-points of its own for the field's response): 30 s on 16 vCPUs (AMD EPYC).", "Our DFT code, r²SCAN DFPT Γ-point phonons with their ground state (10 atoms, 7×7×7 k-mesh): 33 s on 16 vCPUs (AMD EPYC).", "pydefect, finite-size charge corrections, 41 runs: 2 to 3 s each on 4 vCPUs, summing to 87 s.", "Its runs, timed or not, include those on the perfect crystal, and the semilocal search for the defect's structures."]}}